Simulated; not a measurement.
{"formula": "PdBiSb", "space_group": "F-43m", "property": "Bader charges", "method": {"name": "r²SCAN+rVV10, with Bader's analysis of the density", "program": "our DFT code", "known_error": "In our tests on over 100 crystals, our DFT code's and VASP's mean charges of an element differed by 0.01 e in the median, and by about 0.3 e at most, in perchlorates, where our DFT code's match a calculation with all the electrons."}, "notes": ["A Bader charge is not an oxidation state: in a salt it's usually smaller, and in an alloy it also counts how the atoms share the space.", "Our own script averages the atoms' charges, and gives any maximum of the density on a bond between two like atoms of a non-metal or metalloid to those atoms.", "Electrons between the atoms, as in an electride, count as an atom's unless the density has a maximum there.", "The values leave out spin–orbit coupling."], "caution": "The crystal's structure or ground state is in some doubt; see the notes after the results.", "structure": {"cell": {"a": 6.668}, "sites": [["Pd", "4a", 0, 0, 0], ["Bi", "4c", 0.25, 0.25, 0.25], ["Sb", "4d", 0.75, 0.75, 0.75]], "relaxed_in": "r²SCAN+rVV10", "starting_structure": "a calculated one from the Alexandria database"}, "values": {"mean_charges_e": {"Pd": -0.49, "Bi": 0.46, "Sb": 0.03}, "mean_basin_volumes_Å3": {"Pd": 20.1, "Bi": 26.2, "Sb": 27.8}}, "ground_state": {"method": "r²SCAN+rVV10", "program": "our DFT code", "energy_above_hull_meV_per_atom": 57, "magnetic_order": "none"}, "notes_on_the_results": {"notes": ["The remaining notes are on the crystal's structure and ground state.", "Another structure of this formula, one built by analogy with a form of PtBiSb, in space group P2_13, lies 39 meV per atom below the crystal."]}, "run_times": {"this_property": ["Our DFT code, r²SCAN+rVV10 single point with Bader charges (3 atoms, 14×14×14 k-mesh): 13 s on 4 vCPUs (AMD EPYC)."]}}